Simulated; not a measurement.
{"formula": "TmCuSi", "space_group": "P6_3/mmc", "property": "phonon spectrum", "method": {"name": "harmonic phonons by finite displacements in r²SCAN", "program": "Our DFT code for the forces and phonopy 4.13 for the interpolation, with our own scripts for the force constants and sums", "known_error": "In our tests on crystals that r²SCAN makes metals without moments, the entropy at 298 K was typically 2% from the measured one and at worst 13% too low (13 crystals), the highest optical frequency at Γ, without any longitudinal shift, typically 4% and at worst 14% (14), and the zone's boundary wasn't tested."}, "notes": ["The force constants are from frozen waves at 8 distinct wavevectors, on a superlattice that is at least 14 Å across.", "The electrons are smeared by 0.15 eV, which weakens any anomaly that comes from the Fermi surface.", "The sums over the modes are given whether or not the crystal survives to each temperature, and leave out anharmonicity, thermal expansion and the electrons' part.", "The sums also lack the part of the 4f electrons that are held in the core.", "The k-points can move a metal's low modes far: in our tests a denser mesh raised one by half in one metal, and made a large imaginary one real in another.", "An instability that the Fermi surface causes between the calculated wavevectors could be missed, as could a weak one to a uniform strain.", "The Debye temperature is that of a Debye spectrum with the same mean frequency, and can lie far from the usual one, which rests on the sound waves.", "The dispersion's lines are in the reciprocal axes of the conventional cell, and run from Γ up to the wave that doubles the primitive cell. A point with * is interpolated, which is least sure for the lowest branches, and can make a real mode imaginary.", "Our tests of these vibrations against measurement had no crystal with a partly filled 4f shell in the core.", "The remaining notes are on the crystal's structure and ground state.", "Tm is calculated as trivalent, with its 4f electrons held in the core, so their moment and levels are left out. Its PAW file is pslibrary's, regenerated with an added f projector that was set by agreement with VASP."], "values": {"has_imaginary_modes": false, "highest_frequency_cm-1": 375, "optical_frequencies_at_gamma_cm-1": [43, 97, 97, 112, 126, 126, 139, 149, 149, 161, 239, 334, 334, 349, 349], "frequencies_at_zone_boundary_cm-1": {"M": [54, 92, 92, 92, 101, 105, 111, 134, 136, 138, 185, 197, 200, 208, 348, 348, 355, 358], "A": [62, 62, 62, 62, 74, 74, 118, 118, 140, 140, 140, 140, 235, 235, 343, 343, 343, 343], "L": [70, 70, 91, 91, 99, 99, 121, 121, 137, 137, 179, 179, 199, 199, 349, 349, 354, 354]}, "dispersion_cm-1": {"(ζ, 0, 0)": {"ζ = 0": [0, 0, 0, 43, 97, 97, 112, 126, 126, 139, 149, 149, 161, 239, 334, 334, 349, 349], "ζ = 1/8*": [34, 37, 59, 63, 84, 96, 121, 126, 130, 148, 148, 156, 163, 238, 337, 338, 350, 351], "ζ = 1/4": [62, 66, 66, 91, 95, 96, 118, 130, 136, 146, 169, 172, 174, 233, 342, 344, 352, 355], "ζ = 3/8*": [56, 83, 85, 93, 101, 108, 111, 134, 137, 141, 178, 191, 192, 219, 347, 347, 354, 358], "ζ = 1/2": [54, 92, 92, 92, 101, 105, 111, 134, 136, 138, 185, 197, 200, 208, 348, 348, 355, 358]}, "(ζ, ζ, 0)": {"ζ = 0": [0, 0, 0, 43, 97, 97, 112, 126, 126, 139, 149, 149, 161, 239, 334, 334, 349, 349], "ζ = 1/6*": [64, 69, 75, 86, 102, 105, 115, 131, 146, 152, 172, 175, 177, 230, 340, 346, 350, 361], "ζ = 1/4": [63, 80, 91, 91, 106, 107, 116, 132, 159, 162, 185, 191, 193, 214, 337, 341, 360, 371], "ζ = 1/3*": [73, 73, 93, 101, 101, 102, 127, 127, 167, 170, 197, 197, 200, 200, 336, 336, 365, 375], "ζ = 1/2": [54, 92, 92, 92, 101, 105, 111, 134, 136, 138, 185, 197, 200, 208, 348, 348, 355, 358]}, "(0, 0, ζ)": {"ζ = 0": [0, 0, 0, 43, 97, 97, 112, 126, 126, 139, 149, 149, 161, 239, 334, 334, 349, 349], "ζ = 1/8*": [17, 17, 21, 60, 94, 94, 109, 128, 128, 137, 149, 149, 169, 242, 335, 335, 348, 348], "ζ = 1/4*": [33, 33, 40, 86, 86, 86, 101, 131, 131, 132, 147, 147, 189, 246, 337, 337, 347, 347], "ζ = 3/8*": [48, 48, 57, 75, 75, 89, 105, 126, 136, 136, 144, 144, 215, 245, 340, 340, 346, 346], "ζ = 1/2": [62, 62, 62, 62, 74, 74, 118, 118, 140, 140, 140, 140, 235, 235, 343, 343, 343, 343]}}, "density_of_states": {"bin_width_cm-1": 20, "percent_of_modes": [0, 0, 4, 8, 14, 13, 8, 9, 6, 11, 3, 2, 0, 0, 0, 0, 3, 15, 4]}, "mean_frequency_cm-1": 178, "mean_frequency_by_element_cm-1": {"Tm": 98, "Cu": 155, "Si": 282}, "debye_temperature_of_the_mean_frequency_K": 342, "widest_gap_cm-1": 88, "branch_groups": [{"branches": 14, "range_cm-1": [0, 246], "kinetic_energy_percent": {"Tm": 43, "Cu": 40, "Si": 18}}, {"branches": 4, "range_cm-1": [334, 375], "kinetic_energy_percent": {"Si": 89, "Cu": 11}}], "zero_point_energy_meV_per_atom": 33.1, "vibrational_free_energy_meV_per_atom": {"50 K": 33, "100 K": 28, "200 K": 9, "298 K": -21, "600 K": -155, "1000 K": -393}, "vibrational_entropy_J_per_K_mol_atoms": {"50 K": 3.8, "100 K": 11.9, "200 K": 24.8, "298 K": 33.7, "600 K": 50.4, "1000 K": 63.0}, "isochoric_heat_capacity_J_per_K_mol_atoms": {"50 K": 7.8, "100 K": 15.4, "200 K": 21.3, "298 K": 23.1, "600 K": 24.5, "1000 K": 24.8}, "isochoric_specific_heat_at_298_K_J_per_g_K": 0.266, "mean_on_site_force_constant_N_per_m": {"Tm": 105, "Cu": 107, "Si": 143}, "rms_displacement_along_one_axis_at_298_K_Å": {"Tm": 0.078, "Cu": 0.094, "Si": 0.079}, "rms_displacement_along_one_axis_at_0_K_Å": {"Tm": 0.034, "Cu": 0.046, "Si": 0.05}, "rms_displacement_by_axis_at_298_K_Å": {"Tm": {"c": 0.075, "perpendicular to c": 0.079}, "Cu": {"c": 0.128, "perpendicular to c": 0.072}, "Si": {"c": 0.098, "perpendicular to c": 0.068}}}, "structure": {"cell": {"a": 4.075, "c": 7.395}, "sites": [["Tm", "2a", 0, 0, 0], ["Cu", "2c", "1/3", "2/3", 0.25], ["Si", "2d", "1/3", "2/3", 0.75]], "relaxed_in": "r²SCAN", "starting_structure": "a measured one from the Crystallography Open Database"}, "ground_state": {"method": "r²SCAN", "program": "our DFT code", "energy_above_hull_meV_per_atom": 0, "magnetic_order_without_4f_moments": "none"}, "notes_on_the_results": {"notes": ["The zone's boundary is listed only where a wave doubles the cell. The softest mode there has 66% of its kinetic energy on Tm and 30% on Cu."]}, "run_times": {"this_property": ["Our DFT code, r²SCAN single point (6 atoms, 1,152 k-points): 17 s on 4 vCPUs (Intel Xeon).", "Our DFT code, r²SCAN single point, 27 runs: from 24 s (6 atoms, 1,152 k-points) to 4.1 min (24 atoms, 288 k-points) on 16 vCPUs, summing to 48 min.", "phonopy, phonon spectrum and thermal properties from given force constants (6 atoms): 1 s on 4 vCPUs (AMD EPYC).", "phonopy, phonon density of states from given force constants (6 atoms): 1 s on 4 vCPUs (AMD EPYC).", "phonopy, phonon dispersion from given force constants (6 atoms): 1 s on 4 vCPUs (AMD EPYC).", "Together these used 13 vCPU-hours."]}}